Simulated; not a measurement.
{"formula": "CaBi2", "space_group": "Cmcm", "property": "Bader charges", "method": {"name": "r²SCAN+rVV10, with Bader's analysis of the density", "program": "our DFT code", "known_error": "In our tests on over 100 crystals, our DFT code's and VASP's mean charges of an element differed by 0.01 e in the median, and by about 0.3 e at most, in perchlorates, where our DFT code's match a calculation with all the electrons."}, "notes": ["Sites are numbered by element in the order of the structure's list, and are given only where an element's atoms differ by 0.05 e or more.", "A Bader charge is not an oxidation state: in a salt it's usually smaller, and in an alloy it also counts how the atoms share the space.", "Our own script averages the atoms' charges, and gives any maximum of the density on a bond between two like atoms of a non-metal or metalloid to those atoms.", "Electrons between the atoms, as in an electride, count as an atom's unless the density has a maximum there.", "The values leave out spin–orbit coupling."], "caution": "The crystal's structure or ground state is in some doubt; see the notes after the results.", "values": {"mean_charges_e": {"Ca": 1.36, "Bi": -0.68}, "charges_of_unlike_sites_e": {"Bi1": -0.82, "Bi2": -0.54}, "mean_basin_volumes_Å3": {"Ca": 15.4, "Bi": 38.1}}, "structure": {"cell": {"a": 4.733, "b": 17.195, "c": 4.504}, "sites": [["Ca", "4c", 0, 0.1003, 0.25], ["Bi", "4c", 0, 0.4359, 0.25], ["Bi", "4c", 0, 0.7418, 0.25]], "relaxed_in": "r²SCAN+rVV10", "starting_structure": "a measured one from the Crystallography Open Database"}, "ground_state": {"method": "r²SCAN+rVV10", "program": "our DFT code", "energy_above_hull_meV_per_atom": 0, "magnetic_order": "none"}, "notes_on_the_results": {"notes": ["The remaining notes are on the crystal's structure and ground state.", "Learned potentials relaxed some other structures of this formula and put them higher, and DFT didn't calculate them, so one may still be lower."]}, "run_times": {"this_property": ["Our DFT code, r²SCAN+rVV10 single point with Bader charges (6 atoms, 512 k-points): 17 s on 4 vCPUs (AMD EPYC)."]}}